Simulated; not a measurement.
{"formula": "Hg2InF8", "space_group": "C2/m", "property": "magnetocrystalline anisotropy and orbital moments", "method": {"name": "r²SCAN with spin–orbit coupling, by second variation with a local stand-in for r²SCAN's exchange–correlation kernel in the spins' response", "program": "dft", "known_error": "Our tests hardly cover such a crystal, and so don't give its error."}, "notes": ["These values belong to the calculated collinear order, which may well not be the real one, and another order would have others.", "Orbital moments are means over a site's atoms, within atomic spheres, in second variation, and positive where parallel to the atom's spin.", "With so heavy an element, second variation can be a third off a self-consistent result.", "With 4d and 5d ions we have set three insulators against measurements, whose sizes are uncertain by a factor of two or three. For SrRu₂O₆ and NaOsO₃ r²SCAN gave the measured easy axis, but a smaller size, by up to about five times, or fifteen with canting left out. For (NH₄)₂ReF₆, with rubidium standing in for its ammonium, it gave about twice the size that a powder's susceptibility suggests, and the other sign.", "The finest k-mesh has 840 points, with 97 empty bands and a smearing of 0.05 eV.", "The anisotropy is for 0 K, and includes the dipolar energy. We haven't tested the orbital moments against measurements.", "An element's sites are numbered as they come in the structure.", "The remaining notes are on the crystal's structure and ground state.", "r²SCAN+rVV10 can choose the wrong magnetic order, or give one to a crystal that really has none."], "caution": "Some of these results are doubtful; see the notes after them.", "values": {"anisotropy_constant_MJ_per_m3": 0.78, "anisotropy_energy_meV_per_magnetic_atom": 0.39, "easy_axis": "[−0.45 0 1]", "hard_axis": "b", "direction_is_clear_of_the_known_error": null, "spin_magnetisation_T": 0.07, "orbital_moments_μB": {"spins along [−0.45 0 1]": {"Hg": 0.027, "F1": 0.001, "F2": 0.001}, "spins along [0.59 0 1]": {"Hg": 0.074, "F1": -0.006, "F2": -0.011}}}, "structure": {"cell": {"a": 9.303, "b": 7.226, "c": 4.999, "beta": 105.28}, "sites": [["Hg", "4i", 0.3206, 0, 0.5526], ["In", "2a", 0, 0, 0], ["F", "4i", 0.1654, 0, 0.7955], ["F", "4i", 0.4373, 0, 0.2376], ["F", "8j", 0.1321, 0.187, 0.2734]], "relaxed_in": "r²SCAN+rVV10", "starting_structure": "a calculated one from the Alexandria database"}, "ground_state": {"method": "r²SCAN+rVV10", "program": "dft", "energy_above_hull_meV_per_atom": 76, "magnetic_order": "ferromagnetic", "kind_of_order_is_decided_in_this_method": false}, "notes_on_the_results": {"notes": ["These values may be far off, even in sign, since it is an insulator whose Hg has 5 of one spin's d orbitals, and 5 of the other's, over 80% full.", "Spin–orbit coupling is added to the collinear state by second variation. In r²SCAN the spin moments within atomic spheres are Hg 0.17, F1 0.05, F2 0.21, F3 0.04 μB. Without spin–orbit coupling, and on a rough k-mesh, the gap is about 0.2 eV.", "The easiest direction comes out as [−0.45 0 1]. Spins along [0.59 0 1] cost 0.393 meV per magnetic atom more, and along b, the hardest, 1.384. The barrier between the first two is K = 0.78 MJ/m³, to within about 0.01 from the k-points and their smearing.", "In meV per magnetic atom, the energy along [0.59 0 1] less that along [−0.45 0 1] is made of +0.392 from spin–orbit coupling in second variation and +0.000 from the dipolar fields of every atom's moment, an anion's too (without a sample's shape). Half the change in each element's spin–orbit energy is Hg +0.394, In +0.002, F −0.020. That splits what two elements cause together equally between them, and would add up to the first part if second order were exact.", "The anisotropy field 2|K|/M would be 27.1 T and the hardness 13.74, but no field, magnetic hardness or energy product is given as a value where μ₀M is under 0.2 T.", "The remaining notes are on the crystal's structure and ground state.", "Started from a learned potential's guess instead, DFT relaxes the crystal into another form, with space group C2/m and 14.02 Å³ per atom, which is 11 meV per atom lower, and which the energy above the hull doesn't count.", "The magnetic order is undecided, since the lowest states are too close to rank with confidence.", "The gap depends on the order: in r²SCAN+rVV10 and on the same k-points, another state, with opposed spins and no net moment, has a gap that is 0.15 eV wider.", "In r²SCAN+rVV10, a gap as narrow as this crystal's is often half the real one, or less."]}, "run_times": {"this_property": ["r²SCAN single point with force-theorem magnetic anisotropy, 2 runs (11 atoms, 105 k-points, spin-polarised): 23 s and 1.7 min (840-point k-mesh for the non-self-consistent bands) on 16 vCPUs (Intel Xeon).", "pymatgen, Ewald sums of magnetic dipoles: 1 s on 4 vCPUs (AMD EPYC).", "Together these used 33 vCPU-minutes."]}}